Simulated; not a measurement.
{"step": "H2* → 2 H*", "covered_by": "Si*, 12 in the cell, or 8.9 a nm²", "face": "Mo₃Si(110)", "about": "Part of a network of reactions for the thermal atomic layer deposition of Mo3Si on itself. The slab was cut from the crystal at rev-vdW-DF2's lattice (a = 4.891 Å), and is 6.7 Å thick, with its lowest 44% of atoms held and Si outermost. In rev-vdW-DF2 it had the lowest surface energy of 15 endings of 5 low-index faces that aren't polar, each in its smallest cell, at chemical potentials midway between those of the film's equilibria with its two neighbouring solids. In rev-vdW-DF2's tests of this slab with Cl, CO and an adatom, a finer k-mesh than the energies' moved an energy of adsorption by up to 0.008 eV (0.5%), a wider cell (where the site was the same) by 0.005 eV (0.3%), and more held layers by 0.05 eV (3.1%), where the percentages are of those energies' mean size.", "method": "Plane-wave PAW DFT in our DFT code. rev-vdW-DF2 made the structures and vibrations, from starts that learned potentials proposed, and r²SCAN+rVV10, optB88-vdW and RPBE are single points on those structures. optB88-vdW is close kin to rev-vdW-DF2, so their agreement shows little. RPBE has no dispersion, so it binds large fragments too weakly, to the slab and to each other. A star marks what is adsorbed. Energies are electronic, with no zero-point energy unless they say so. PET-MAD ran with D3 dispersion. The slab is Mo48Si24, with its lowest 32 atoms held, in a cell of 1.35 nm² by 25 Å, with a dipole correction. Its k-mesh is 2×2 shifted for structures and 3×3 shifted for energies, which are extrapolated from a Gaussian smearing of 0.2 eV. Each energy had a search for lower electronic states. rev-vdW-DF2's also tested for a magnet, and the other methods have spin only where it found one. In a bond or a structure the slab's atoms are marked (s) and the layer's (l), and z is from the slab's highest atom under the layer alone. Atoms count as bonded within 1.22 times the sum of their covalent radii plus 0.1 Å, and hollows of different stacking aren't told apart. Wavenumbers are with the slab held still, so by the reduced mass the stretch of a bond to one of its atoms is too low, by up to about half where that atom is much the lighter. The layer is held still too, so the stretch of a heavy atom's bond to one of its light atoms can be several times too low. The layer serves as the surface. Its atoms stay near their places in the lowest arrangement found in which all touch the slab, and none of the slab's moves by over about 1.8 Å. Each energy is taken against that layer alone. Whatever the equation names is added to the whole layer. Whether such a layer would form, or last at a process's temperature, isn't tested here. Each reactant and product is at its lowest found, in a cell of its own with the whole layer. But H2* was sought by landing the free molecule, so a lower form may lie behind a barrier. A path may pass through such a form, and the values still count from the given one.", "the_layer_alone_in_rev-vdW-DF2": {"copies_by_their_bonds": {"Si to 3 Mo and 2 Si": 6, "Si to 2 Mo and 2 Si": 4, "Si to 3 Mo and 1 Si": 2}, "contacts_of_bonding_length_between_copies": {"Si–Si": 9}}, "search": "The learned potential PET-MAD began 18 scans and 40 guesses with the bonds half made, and refined the lowest. DFT tried 3 of its lowest paths, and a lower one may exist. Moves between sites are taken to be faster than the step.", "known_errors": ["Against 15 barriers of small molecules on Ru, Rh, Ir and NiAl, derived from measurements (three are those of functionals that match molecular beams, one of them RPBE), the mean absolute error was 0.41 eV (46% of the mean size) in rev-vdW-DF2, 0.50 (55%) in r²SCAN+rVV10, 0.35 (39%) in optB88-vdW and 0.16 (18%) in RPBE. On average rev-vdW-DF2 put the 7 from the gas 0.56 eV (77%) too low, the 5 splittings on the surface 0.29 eV (31%) too low and the 3 recombinations 0.28 eV (22%) too high. In rev-vdW-DF2, 29 differences between them of over 0.2 eV (0.87 on average) were 58% off, and 86% had the right sign. So rev-vdW-DF2 missed our pass mark (0.2 eV and 25%, with differences under 50% off and 85% right in sign). RPBE met it. Trends between faces are barely tested. No measured case had a halogen, a precursor or a large ligand, or was on Mo or a silicide.", "That check is of clean faces. Among spectators only two values were checked, water's binding among O on Ru and CO's barrier to burning among O on Rh (with 0.44 of a layer, against the measured 0.5), and the mean absolute error was 0.18 eV (20% of the mean size) in rev-vdW-DF2, 0.33 (37%) in r²SCAN+rVV10, 0.18 (21%) in optB88-vdW and 0.27 (30%) in RPBE. These are too few for a pass.", "A lower arrangement may exist. A fragment that is no step's reactant has seldom had such a start.", "Of 161 random states and tops on covered faces, a search twice as long from another seed found one lower by over 0.1 eV for 29 (18%), by 1.12 eV at most, and only a higher one for 25. It found one for 1 of the 2 that had none.", "In 14 random cases with no spin in the narrower cells, VASP's r²SCAN+rVV10 gave the saddles' heights over their two ends within 0.008 eV of this program's on average (1.0% of their mean size), and 0.04 eV at worst."], "outcome": "The top is a saddle that was converged on DFT's forces, with a negative curvature along its mode. DFT relaxations from its two sides gave the structures before and after it. Those could stop at 0.05 eV/Å, so either may be a shelf and no true minimum. It's the highest point of a path of several stages, not all of which DFT followed. The reactants are still whole on both sides of this saddle, so it only changes how they're bound. A further search went on from there towards the products, and its top lies 0.16 eV lower in rev-vdW-DF2.", "top_above_the_reactants_eV": {"covered": {"rev-vdW-DF2": 0.41, "r²SCAN+rVV10": 0.37, "optB88-vdW": 0.44, "RPBE": 0.52, "range": "0.15 eV, 34% of their mean size (0.07 eV without RPBE)"}, "clean": {"rev-vdW-DF2": 0.24, "r²SCAN+rVV10": 0.26, "optB88-vdW": 0.25, "RPBE": 0.25}}, "top_above_the_free_molecule_eV": {"covered": {"rev-vdW-DF2": 0.34, "r²SCAN+rVV10": 0.3, "optB88-vdW": 0.35, "RPBE": 0.54, "range": "0.24 eV, 63% of their mean size (0.05 eV without RPBE)", "signs": "agree"}, "clean": {"rev-vdW-DF2": -0.14, "r²SCAN+rVV10": -0.19, "optB88-vdW": -0.07, "RPBE": 0.09}}, "top_above_the_products_eV": {"covered": {"rev-vdW-DF2": 1.14, "r²SCAN+rVV10": 1.42, "optB88-vdW": 1.15, "RPBE": 1.22, "range": "0.28 eV, 23% of their mean size (0.28 eV without RPBE)"}, "clean": {"rev-vdW-DF2": 0.04, "r²SCAN+rVV10": 0.1, "optB88-vdW": -0.02, "RPBE": -0.05}}, "reaction_energy_eV": {"covered": {"rev-vdW-DF2": -0.73, "r²SCAN+rVV10": -1.06, "optB88-vdW": -0.71, "RPBE": -0.7, "range": "0.36 eV, 45% of their mean size (0.35 eV without RPBE)", "signs": "agree"}, "clean": {"rev-vdW-DF2": 0.2, "r²SCAN+rVV10": 0.16, "optB88-vdW": 0.27, "RPBE": 0.3}}, "rise_of_the_top_from_the_clean_face_eV": {"rev-vdW-DF2": 0.48, "r²SCAN+rVV10": 0.49, "optB88-vdW": 0.42, "RPBE": 0.46, "range": "0.07 eV, 15% of their mean size (0.07 eV without RPBE)", "signs": "agree"}, "rates": {"about": "By transition-state theory, at kT/h over the highest in free energy of the top and the two sides, with no tunnelling, diffusion or count of equivalent paths. Where two fragments meet, a constant is per site, and is to be multiplied by both coverages. The adsorbate's atoms vibrate harmonically on a rigid slab, with imaginary modes and those under 50 cm⁻¹ raised to that, which understates the entropy of what is loosely bound. They leave out the layer's own vibrations and the entropy of its arrangements.", "°C": [200, 300, 400], "forward": {"rev-vdW-DF2_zero_point_change_to_the_top_eV": 0.02, "rev-vdW-DF2_prefactor_over_the_top_at_300_°C_per_s": "3.9e+11", "log10_rate_constant_per_s": {"rev-vdW-DF2": [7.0, 7.8, 8.3], "r²SCAN+rVV10": [7.5, 8.2, 8.7], "optB88-vdW": [6.8, 7.6, 8.1], "RPBE": [5.9, 6.8, 7.5], "range": [1.6, 1.4, 1.2], "range_without_RPBE": [0.7, 0.6, 0.6]}}, "backward": {"rev-vdW-DF2_zero_point_change_to_the_top_eV": -0.06, "rev-vdW-DF2_prefactor_over_the_top_at_300_°C_per_s": "1.1e+14", "log10_rate_constant_per_s": {"rev-vdW-DF2": [2.4, 4.6, 6.1], "r²SCAN+rVV10": [-0.6, 2.1, 3.9], "optB88-vdW": [2.3, 4.4, 6.0], "RPBE": [1.6, 3.9, 5.5], "range": [3.0, 2.5, 2.2], "range_without_RPBE": [3.0, 2.5, 2.2]}}, "from_the_gas": {"about": "Of an ideal gas that is trapped at every collision, and then either leaves or takes this step, on 15 sites a nm².", "collisions_per_site_and_s_at_10_Pa": [57000.0, 52000.0, 48000.0], "log10_chance_per_collision": {"rev-vdW-DF2": [-4.6, -3.9, -3.3], "r²SCAN+rVV10": [-4.3, -3.5, -3.0], "optB88-vdW": [-4.7, -3.9, -3.3], "RPBE": [-6.8, -5.6, -4.8], "range": [2.5, 2.1, 1.8], "range_without_RPBE": [0.4, 0.4, 0.3]}}}, "in_rev-vdW-DF2": {"apart": {"H2*": "no bond to the slab", "H*": "H to 1 Si"}, "along_the_path": {"before": {"eV_against_the_top_on_the_structures_mesh": -0.42, "parting_H1–H2_Å": 0.75, "bonded": "no bond to the slab"}, "top": {"eV_against_the_top_on_the_structures_mesh": 0.0, "parting_H1–H2_Å": 0.77, "bonded": "no bond to the slab"}, "after": {"eV_against_the_top_on_the_structures_mesh": -0.34, "parting_H1–H2_Å": 0.91, "bonded": "H to 1 Mo (×2)"}}, "at_the_top": {"bonds_to_the_slab_Å": "none, and the nearest contact is 2.45 Å", "own_bonds_Å": {"H1–H2": 0.77}, "bader_charge_e": -0.03, "bader_charges_e": {"H1": -0.02, "H2": -0.01}, "work_function_eV": {"the_layer_alone": 4.97, "with_it": 4.91}, "wavenumbers_cm-1": "459i 46 296 410 542 3877", "structure_Å": "H1 0.00 0.00 1.77; H2 0.32 0.68 1.95"}}, "notes": ["H2* is bound differently on the clean face (H to 1 Mo (×2)), so the two faces' values are of unlike states.", "The two faces' tops are bound in unlike ways, so their difference includes a change of path.", "Where a top lies below the reactants or the products, the barrier is only the rise to the higher of those."], "run_times": ["a search for a fragment's layers with the learned potential PET-MAD (104 atoms): 2,033 s on 16 vCPUs (AMD EPYC).", "anneals by molecular dynamics, and relaxations with a learned potential, and not DFT (84 atoms): 94 s on one shared H100.", "relaxations with a learned potential, and not DFT (84 atoms): 1 s on one shared H100.", "rev-vdW-DF2 relaxation of a slab in our DFT code, 4 runs (84 atoms): 54 to 101 s each on 16 vCPUs (AMD EPYC).", "rev-vdW-DF2 single point on a slab in our DFT code, with a search for lower electronic states, 4 runs (84 to 86 atoms): 22 to 727 s each on 16 vCPUs (AMD EPYC, Intel Xeon).", "a search for a fragment's poses with the learned potential PET-MAD (86 atoms): 163 s on 16 vCPUs (Intel Xeon).", "a search for a step's saddles with the learned potential PET-MAD, 2 runs (86 atoms): 825 to 1,782 s each on 16 vCPUs (Intel Xeon).", "rev-vdW-DF2 search for a saddle and its ends in our DFT code, with the learned potential PET-MAD choosing the steps, 2 runs (86 atoms): 846 to 1,971 s each on 16 vCPUs (Intel Xeon).", "r²SCAN+rVV10 single point on a slab in our DFT code, with a search for lower electronic states, 2 runs (84 to 86 atoms): 136 to 233 s each on 16 vCPUs (AMD EPYC, Intel Xeon).", "optB88-vdW single point on a slab in our DFT code, with a search for lower electronic states, 2 runs (84 to 86 atoms): 54 to 70 s each on 16 vCPUs (AMD EPYC, Intel Xeon).", "RPBE single point on a slab in our DFT code, with a search for lower electronic states, 2 runs (84 to 86 atoms): 61 to 179 s each on 16 vCPUs (Intel Xeon).", "rev-vdW-DF2 force constants of an adsorbate by finite differences in our DFT code (86 atoms): 349 s on 16 vCPUs (Intel Xeon)."]}